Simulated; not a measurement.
{"formula": "PbCrF4", "space_group": "I4/mcm", "property": "magnetic ground state among collinear orders", "method": {"name": "r²SCAN+U (U = 1 eV on Cr)", "program": "dft", "known_error": "On oxides and halides with a U in our tests, it told rightly whether a magnet has a net moment or is an antiferromagnet in 158 of 184, missed measured ordered moments by 0.3 μB on average, and gave an order to 10 of 11 that really have none. Its competing phases and elements may have used any of our builds. Put on one zero, their energies agreed within 0.13 meV per atom in nine of ten, but about one magnetic run in fifty ended in another state."}, "notes": ["The moments are spins alone, and a site's is that within a sphere whose radius is about 0.4 of its atom's shortest bond.", "The values with spin–orbit coupling rest on a further run, with no atom moved and the spins started along c. All the others leave it out.", "In our tests on five chlorides and bromides, the gap in r²SCAN with a U was up to 1.5 eV too narrow. We have tested no fluoride, whose gap may be several eV too narrow.", "With spin–orbit coupling a gap in r²SCAN+U is usually too narrow, so it needn't be nearer the real one than the gap without."], "caution": "Some of these results are doubtful; see the notes after them.", "values": {"magnetic_order": "ferromagnetic", "kind_of_order_is_decided_in_this_method": false, "net_moment_μB_per_formula_unit": 4.0, "magnetisation_T": 0.51, "site_moments_μB": {"Cr": 3.06}, "with_spin_orbit": {"sizes_of_spin_moments_μB": {"Cr": 3.06}, "net_spin_moment_μB_per_formula_unit": 4.0}, "without_it_on_the_same_k_points": {"sizes_of_spin_moments_μB": {"Cr": 3.06}, "net_spin_moment_μB_per_formula_unit": 4.0}, "list_of_orders": [{"order": "parallel spins", "energy_meV_per_magnetic_atom": 0}, {"order": "spins opposed in none of the Cr–Cr pairs at 4.07 Å, all at 5.53 Å and none at 5.76 Å", "energy_meV_per_magnetic_atom": 0.3}, {"order": "spins opposed in half of the Cr–Cr pairs at 4.07 Å, all at 5.53 Å and half at 5.76 Å", "energy_meV_per_magnetic_atom": 1.2}, {"order": "spins opposed in half of the Cr–Cr pairs at 4.07 Å, half at 5.53 Å and half at 5.76 Å", "energy_meV_per_magnetic_atom": 1.2}, {"order": "spins opposed in all of the Cr–Cr pairs at 4.07 Å, all at 5.53 Å and none at 5.76 Å", "energy_meV_per_magnetic_atom": 2.0}]}, "structure": {"cell": {"a": 5.755, "c": 11.054}, "sites": [["Pb", "4a", 0, 0, 0.25], ["Cr", "4d", 0, 0.5, 0], ["F", "16l", 0.1746, 0.6746, 0.1235]], "relaxed_in": "r²SCAN+U (U = 1 eV on Cr)", "starting_structure": "a calculated one from the Alexandria database"}, "ground_state": {"method": "r²SCAN+U", "program": "dft", "energy_above_hull_meV_per_atom": 38}, "notes_on_the_results": {"notes": ["By their coarse meshes of k-points, the list's energies can be several meV off.", "The crystal's relaxation began in space group C2/c with 12 atoms in the primitive cell, and ended within 0.03 Å of the higher symmetry of space group I4/mcm.", "The magnetic order is undecided, since the lowest states are too close to rank with confidence. One of them has opposed spins and no net moment, and the values are for another.", "This is the lowest state found from eight collinear starts. The list's distances and energies, per Cr, are from rougher runs with fewer k-points, on the structure relaxed from parallel spins. With the two compared states relaxed and with the full k-points, the best other state lies 0.3 meV per Cr higher. The gap depends on the order: in r²SCAN+U and on the same k-points, another state, with opposed spins and no net moment, has a gap that is 0.14 eV wider. In the rougher runs, an opposed order at +2.5 meV per Cr has a gap in r²SCAN+U that is 0.21 eV wider than parallel spins'. The list leaves out further states, from +1.3 up.", "The electrons with a U may settle in several states, and this is the lowest that a search found in this cell."]}}